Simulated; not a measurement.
{"formula": "YFeSi2", "space_group": "P2_1/m", "property": "surface energy and work function", "of": {"face": "(0 0 1)", "termination": "Si, with Y at 0.85 Å beneath it as cut"}, "method": {"name": "r²SCAN on a slab", "program": "dft", "known_error": "In our r²SCAN tests on four faces of Fe and Ni, work functions were 0.25 to 1.0 eV too low, and Fe's mean surface energy matched measurement; other magnets' are untested."}, "notes": ["The slab was started in the crystal's magnetic order, and no other was tried at the face.", "The surface stress is rough: in our test on one face of a metal, it went from 0.8 to 1.9 N/m with the mesh and the thickness.", "The moments are sizes, for each element's outermost atoms, however deep those lie. Each is within a sphere whose radius is about 0.4 of its atom's shortest bond, so a change in that bond at the face changes the value by that alone.", "The cut breaks 23.7 Y–Si (3.13 to 3.23 Å) and 11.9 Si–Si (2.49 Å) bonds per nm², for the two new faces together.", "The slab is bare and stoichiometric. A learned potential (PET-OMat) chose its cut and starting positions, from which r²SCAN relaxed it. A reconstruction may have been missed, and no other thickness was tried."], "caution": "The crystal's structure or ground state is in some doubt; see the notes after the results.", "structure": {"cell": {"a": 4.259, "b": 3.958, "c": 7.946, "beta": 103.48}, "sites": [["Y", "2e", 0.1058, 0.25, 0.2076], ["Fe", "2e", 0.3848, 0.25, 0.6109], ["Si", "2e", 0.4558, 0.25, 0.9024], ["Si", "2e", 0.8274, 0.25, 0.505]], "relaxed_in": "r²SCAN", "starting_structure": "a calculated one, made by putting other elements into a structure from the Materials Project or the Crystallography Open Database and relaxing it with the learned potential PET-OMat", "slab": {"atoms": 64, "thickness_A": 15.5, "surface_cell": {"a": 7.92, "b": 9.38, "gamma": 114.8}}}, "values": {"surface_energy_J_per_m2": 1.59, "work_function_eV": 4.55, "tensile_surface_stress_averaged_over_directions_N_per_m": 0.3, "outer_atoms_move_out_from_slab_middle_A": {"Si": -0.13}, "moment_within_spheres_of_topmost_atoms_μB": {"Fe": 0.73}, "their_moment_within_spheres_in_the_crystal_μB": {"Fe": 0.82}}, "ground_state": {"method": "r²SCAN", "program": "dft", "energy_above_hull_meV_per_atom": 0, "magnetic_order": "antiferromagnetic"}, "notes_on_the_results": {"notes": ["The remaining notes are on the crystal's structure and ground state.", "Learned potentials relaxed some other structures of this formula and put them higher, and DFT didn't calculate them, so one may still be lower.", "DFT often gives a metal weak moments that the real one lacks, so this one's may not be real.", "In its magnetic order, a distortion shifts atoms by up to 0.01 Å, which is averaged out in the structure that is given."]}, "run_times": {"this_property": ["The learned potential PET-OMat, first guess at the structure, which DFT may not use (32 atoms): 8 s on 4 vCPUs (AMD EPYC).", "The learned potential PET-OMat, screening and relaxations of candidate slabs, 4 runs: from 41 s (at most 96 atoms, 1 face) to 3.8 min (at most 160 atoms, 8 faces) on 16 vCPUs, summing to 7.8 min.", "r²SCAN relaxation in a fixed cell, 4 runs (spin-polarised, cell with vacuum): from 89 s (64 atoms, 20 k-points, 5 steps) to 8.3 min (96 atoms, 15 k-points, 7 steps) on 16 vCPUs, summing to 18 min.", "r²SCAN single point, 7 runs (spin-polarised): from 2.8 min (32 atoms, 448 k-points) to 24 min (96 atoms, 28 k-points, cell with vacuum) on 16 vCPUs, summing to 67 min.", "Together these used 25 vCPU-hours.", "These runs were for 4 cuts of its faces together."]}}